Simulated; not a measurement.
{"material": "A free film of monoclinic (P2₁/c) HfO2 with (-111) faces, 8 layers of cations thick, at its crystal's own lattice, bare", "series": ["A free film of monoclinic (P2₁/c) HfO2 with (-111) faces, at its crystal's own lattice, bare. What changes is the thickness.", "A free film of a compound in the phase monoclinic (P2₁/c) with (-111) faces, 8 layers of cations thick, at its crystal's own lattice, bare. What changes is the compound.", "A free film of monoclinic (P2₁/c) HfO2 with (-111) faces, 8 layers of cations thick, bare. What changes is the strain.", "A free film of monoclinic (P2₁/c) HfO2 with (-111) faces, 8 layers of cations thick, at its crystal's own lattice, with both faces ended alike. What changes is the ending.", "A free film of HfO2 with faces that come from the fluorite cube's {111}, 8 layers of cations thick, at its crystal's own lattice, bare. What changes is the phase and its face."], "method": "Plane-wave PAW DFT in VASP 6.6.1, with static nuclei and a 600 eV cutoff, on a neutral periodic film of Hf32O64 with 14 Å of vacuum and a dipole correction. It was cut from the crystal's r²SCAN+rVV10 structure (indexed on a cell of 5.087, 5.183 and 5.249 Å at 90.0°, 99.3° and 90.0°), with a face of 6.693 × 7.262 Å at 63.7°. Energies are on a 1×2 k-mesh that is shifted off Γ. Levels are on a 2×2 one with Γ, which can miss a band's edge, and so are HSE06's energies, as differences from r²SCAN+rVV10's. One-shot HSE06 is HSE06's energy and levels on r²SCAN+rVV10's orbitals, without self-consistency. There is no vibrational energy, substrate or electrode. The learned potential PET-MAD, with an electrostatic term of ours, relaxed 255 arrangements of a face on 1 cut between the layers of cations, with the inside held, and then 10 whole films. It also relaxed 3 starts made from the forms that like films take at another thickness or strain, in a smaller cell or in a like compound. With steps from PET-MAD, r²SCAN+rVV10 relaxed 1 structure. No larger cell was searched, and no other phase unless this film or a like one fell into it. Every atom was free, with no symmetry. The other functionals' values are single points on that structure and on its crystal's. By our own marks, a film keeps its phase if at most a twentieth of its middle layers' bonds break, as few are new, and as vectors they lie within 0.42 Å of the crystal's on average. A bond that moves by over 1.2 Å counts as broken.", "known_errors": ["r²SCAN+rVV10's bare surface energies, as means over Wulff shapes, against 17 measured on oxides, nearly all by calorimetry on powders: 28% off on average (our mark is 25%), and 7 are too large in size; the changes between them are 79% off (mark 50%), and 37 of 49 go the right way. This missed our marks. The measurements disagree too: monoclinic ZrO2 has 3.45 J/m² by its heat of solution (Radha et al., 2009), and 1.93 by that of adsorbing water (Drazin and Castro, 2015).", "r²SCAN+rVV10's shifts of the outer atoms, against 18 from diffraction on TiO2, Al2O3, MgO and ZnO: 64% off on average (our mark is 40%), and 12 are too large in size; 16 of 18 have the right sign. This missed our marks.", "The crystals' ionisation energies in HSE06, one-shot or self-consistent, against 9 from photoemission on oxides and GaN: 7% off on average (our mark is 10%), and 3 are too large in size; the changes between them are 71% off (mark 50%), and 24 of 27 go the right way. This missed our marks.", "A search with twice the effort, from another seed, found a lower form, by over 0.02 J/m², in 0 of 40 bare films that keep their phase. The largest gain was 0.00 J/m², or 0% of their mean surface energy.", "The records give the forms so found, but a film with no such start may have missed as much.", "In PBEsol, Quantum ESPRESSO's energies for each area differ from VASP's by 1.1% on average, in 82 of our bare films.", "On average over the 348 of our bare HfO2 films that had both, one-shot HSE06 differs from self-consistent HSE06 by 0.3% in the energy for each area, +0.05 eV (+0.6%) in the ionisation energy and +0.13 eV (+2.5%) in the gap.", "Another code, our DFT code, with its own PAW files, puts the polar, antipolar and tetragonal crystals' r²SCAN+rVV10 energies over the monoclinic's within 2.1 meV per cation of VASP's, and within 3.5%."], "thickness_at_the_crystal's_density_nm": 2.51, "r²SCAN+rVV10_phase": "Of the 134 bonds that its middle has as cut, it has broken 0, and it has made 0 new. As vectors they lie 0.01 Å from the crystal's. The coordination there is 6.8. So it keeps its phase.", "energies": {"about": "The film's energy over that of its crystal, for the area of its two faces, so it's their mean.", "surface_energy_J_per_m2": {"r²SCAN+rVV10": 1.504, "r²SCAN": 1.261, "PBEsol": 1.177, "LDA": 1.394, "one-shot HSE06": 1.129, "spread_as_percent_of_the_main_value": 25}, "the_compound's_usual_phase": "monoclinic (P2₁/c)", "the_film's_energy_over_that_phase's_crystal_meV_per_cation": {"r²SCAN+rVV10": 255.6, "r²SCAN": 214.2, "PBEsol": 199.9, "LDA": 236.9, "one-shot HSE06": 191.8}}, "r²SCAN+rVV10_stress": {"about": "The film's stress beyond its crystal's, as the mean of its two faces. It's positive where a face would shrink, and x is along the cell's first axis.", "surface_stress_N_per_m": {"xx": 3.92, "yy": 2.4, "xy": 0.1}}, "levels_eV": {"the_top's_vacuum_over_the_bottom's": {"r²SCAN+rVV10": 0.0, "r²SCAN": 0.0, "PBEsol": 0.0, "LDA": 0.0}, "about_the_edges": "Against the vacuum beside each face. The film's own edges are its last filled and first empty levels, wherever in the film they lie. The crystal's edges are those of the bulk, placed by the mean potential at the middle layers' cations, so they leave out surface states and confinement.", "the_film's_own_edges": {"r²SCAN+rVV10": {"top": {"ionisation_energy": 6.84, "electron_affinity": 2.7}, "bottom": {"ionisation_energy": 6.84, "electron_affinity": 2.69}, "gap": 4.15}, "one-shot HSE06": {"top": {"ionisation_energy": 7.6, "electron_affinity": 2.23}, "bottom": {"ionisation_energy": 7.6, "electron_affinity": 2.23}, "gap": 5.36}}, "the_crystal's_edges": {"r²SCAN+rVV10": {"top": {"ionisation_energy": 7.29, "electron_affinity": 2.74}, "bottom": {"ionisation_energy": 7.29, "electron_affinity": 2.73}, "gap": 4.56}, "one-shot HSE06": {"top": {"ionisation_energy": 8.03, "electron_affinity": 2.27}, "bottom": {"ionisation_energy": 8.03, "electron_affinity": 2.27}, "gap": 5.75}}}, "r²SCAN+rVV10_structure": {"about": "Coordinations are Hoppe's effective ones, with their weighted bond lengths. An anion's charge is Bader's, with its hydrogens'. A face's anions are those down to 1.2 Å under its outer layer of cations.", "space_group_within_0.05_A": "P-1", "its_cut_leaves_two_like_faces": true, "the_crystal": {"coordination": 6.8, "bond_A": 2.125, "bader_charge_e": 2.65, "anions": ["4 O on 3 cations at 2.08 Å, -1.30 e", "4 O on 4 cations at 2.19 Å, -1.35 e"]}, "layers_of_cations_from_the_top": {"coordination": [5.8, 6.8, 6.8, 6.8, 6.8, 6.8, 6.8, 5.8], "bond_A": [2.106, 2.125, 2.124, 2.125, 2.125, 2.124, 2.125, 2.106], "bader_charge_e": [2.62, 2.66, 2.66, 2.66, 2.66, 2.66, 2.66, 2.62]}, "spacings_between_them_A": [3.15, 3.138, 3.137, 3.136, 3.137, 3.138, 3.15], "their_changes_from_the_crystal's_percent": [0.5, 0.1, 0.1, 0.0, 0.1, 0.1, 0.5], "each_face's_anions_and_any_foreign_ones_inside": {"top": ["1 O on 2 cations at 1.97 Å, -1.21 e", "4 O on 3 cations at 2.13 Å, -1.33 e", "2 O on 4 cations at 2.18 Å, -1.35 e"], "bottom": ["1 O on 2 cations at 1.97 Å, -1.21 e", "4 O on 3 cations at 2.13 Å, -1.33 e", "2 O on 4 cations at 2.18 Å, -1.35 e"]}, "cell_A": [[6.693, 0.0, 0.0], [3.221, 6.509, 0.0], [0.0, 0.0, 38.4]], "fractional_positions": {"O": "0.8643 0.1172 0.8183; 0.2433 0.2476 0.8069; 0.7768 0.7614 0.8039; 0.4770 0.4273 0.7947; 0.2094 0.7901 0.7877; 0.8859 0.4339 0.7679; 0.4399 0.9597 0.7624; 0.7918 0.0901 0.7534; 0.1822 0.5000 0.7371; 0.5408 0.6120 0.7273; 0.0950 0.1382 0.7213; 0.7814 0.7846 0.7099; 0.5024 0.1629 0.6981; 0.1882 0.8068 0.6873; 0.7438 0.3354 0.6816; 0.1052 0.4557 0.6722; 0.4884 0.8560 0.6548; 0.8446 0.9819 0.6451; 0.4034 0.5066 0.6393; 0.0861 0.1543 0.6287; 0.8091 0.5283 0.6164; 0.4920 0.1756 0.6056; 0.0506 0.7008 0.6001; 0.4054 0.8273 0.5902; 0.7949 0.2212 0.5730; 0.1496 0.3476 0.5634; 0.7082 0.8731 0.5578; 0.3915 0.5203 0.5473; 0.1137 0.8945 0.5344; 0.7969 0.5418 0.5240; 0.3556 0.0671 0.5183; 0.7103 0.1940 0.5085; 0.1000 0.5869 0.4915; 0.4547 0.7138 0.4817; 0.0134 0.2392 0.4760; 0.6966 0.8864 0.4656; 0.4187 0.2606 0.4527; 0.1020 0.9079 0.4422; 0.6606 0.4333 0.4366; 0.0154 0.5597 0.4270; 0.4049 0.9535 0.4098; 0.7596 0.0802 0.3999; 0.3182 0.6054 0.3944; 0.0011 0.2526 0.3836; 0.7242 0.6266 0.3713; 0.4068 0.2744 0.3607; 0.9656 0.7991 0.3549; 0.3218 0.9250 0.3452; 0.7050 0.3253 0.3278; 0.0665 0.4457 0.3184; 0.6220 0.9743 0.3127; 0.3077 0.6182 0.3019; 0.0287 0.9965 0.2901; 0.7152 0.6428 0.2787; 0.2694 0.1691 0.2727; 0.6279 0.2812 0.2628; 0.0185 0.6907 0.2466; 0.3702 0.8213 0.2376; 0.9244 0.3471 0.2321; 0.6009 0.9909 0.2123; 0.3333 0.3535 0.2052; 0.0333 0.0196 0.1961; 0.5669 0.5334 0.1931; 0.9458 0.6639 0.1817", "Hf": "0.6089 0.1030 0.7952; 0.1229 0.5463 0.7882; 0.0718 0.1057 0.7811; 0.5621 0.6552 0.7807; 0.9044 0.4708 0.7131; 0.4224 0.9270 0.7071; 0.8597 0.0241 0.7019; 0.3849 0.4730 0.6948; 0.2066 0.8426 0.6316; 0.7316 0.2893 0.6246; 0.1643 0.3927 0.6201; 0.6884 0.8403 0.6137; 0.5111 0.2083 0.5498; 0.0361 0.6561 0.5432; 0.4691 0.7589 0.5386; 0.9944 0.2063 0.5317; 0.8159 0.5746 0.4682; 0.3412 0.0219 0.4614; 0.7742 0.1249 0.4568; 0.2991 0.5726 0.4502; 0.1219 0.9406 0.3863; 0.6459 0.3883 0.3799; 0.0787 0.4916 0.3754; 0.6037 0.9383 0.3684; 0.4253 0.3081 0.3052; 0.9505 0.7570 0.2981; 0.3877 0.8541 0.2929; 0.9058 0.3104 0.2869; 0.2481 0.1258 0.2193; 0.7384 0.6752 0.2189; 0.6873 0.2346 0.2118; 0.2013 0.6779 0.2048"}}, "run_times": ["a crystal's r²SCAN+rVV10 relaxation in VASP, with steps from PET-MAD (12 atoms): 473 s on 16 vCPUs (AMD EPYC).", "a search of the faces with the learned potential PET-MAD, 2 runs (96 atoms): 219 to 461 s each on 16 vCPUs (AMD EPYC, Intel Xeon).", "a film's r²SCAN+rVV10 relaxation in VASP, with steps from PET-MAD (96 atoms): 1,197 s on 32 vCPUs (Intel Xeon).", "relaxations with the learned potential PET-MAD (96 atoms): 72 s on 8 vCPUs (Intel Xeon).", "a film's single points in VASP, in r²SCAN+rVV10, r²SCAN, PBEsol and the LDA, with Bader's charges by critic2 (96 atoms): 2,232 s on 32 vCPUs (AMD EPYC).", "a film's one-shot HSE06 single point in VASP, after one in r²SCAN+rVV10 (96 atoms): 2,084 s on 32 vCPUs (AMD EPYC).", "a crystal's single points in VASP, in r²SCAN+rVV10, r²SCAN, PBEsol and the LDA, with Bader's charges by critic2 (12 atoms): 213 s on 8 vCPUs (AMD EPYC).", "a crystal's one-shot HSE06 single point in VASP, after one in r²SCAN+rVV10, 2 runs (12 atoms): 135 to 283 s each on 8 vCPUs (AMD EPYC).", "a crystal's single points in VASP, in r²SCAN+rVV10, r²SCAN, PBEsol and the LDA, with Bader's charges by critic2 (12 atoms): 176 s on 16 vCPUs (AMD EPYC)."]}